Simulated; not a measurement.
{"title": "Selective deposition: HfCl₄ [hafnium tetrachloride] on a layer of the inhibitor SiMe₂(NMe₂)₂ [bis(dimethylamino)dimethylsilane] on β-Si₃N₄(0001) with 6.0 OH and 6.0 NH per nm²", "layer": {"each_molecule_binds_by": "SiMe₂(NMe₂)₂ + H* → SiC₄H₁₂N* + C₂H₇N", "molecules_in_the_full_cell": 3, "molecules_per_nm2": 2.0, "note": "The layer is taken as given here, whether or not it would form and last at a process's temperature."}, "notation": "A star marks what is bound to the surface, and an inhibitor's group is written as its formula in square brackets.", "series": [{"series": "Selective deposition: HfCl₄ [hafnium tetrachloride] on a layer of SiMe₂(NMe₂)₂ [bis(dimethylamino)dimethylsilane] on each surface", "what_changes": "the surface"}, {"series": "Selective deposition: each precursor on a layer of SiMe₂(NMe₂)₂ [bis(dimethylamino)dimethylsilane] on β-Si₃N₄(0001) with 6.0 OH and 6.0 NH per nm²", "what_changes": "the precursor"}, {"series": "Selective deposition: HfCl₄ [hafnium tetrachloride] on a layer of each inhibitor on β-Si₃N₄(0001) with 6.0 OH and 6.0 NH per nm²", "what_changes": "the inhibitor"}], "method": {"slab": "The slab was cut from the bulk crystal, with five atomic planes. Its lowest layers are held at the bulk's places, and their cut bonds are capped with H. Its top was annealed with the learned potential PET-MAD-S 1.6, and r²SCAN+rVV10 then chose among several forms. Learned potentials proposed the layer's packing. For this record DFT relaxed all but the 60 held atoms of the slab's 201 (Si₄₈C₁₂H₆₉N₆₃O₉), in a periodic cell of 13.16 by 13.16 Å at 120° (1.50 nm²) that is 27.5 Å high. Those atoms and that height are the full layer's.", "dft": "Plane-wave PAW DFT, with a cutoff of 540 eV (around which the plane waves fade out), the Γ point alone, Gaussian smearing of 0.01 eV and a dipole correction. Each gas is one molecule in a box, at the same cutoff. Structures were converged on r²SCAN+rVV10's own forces, to 0.05 eV/Å, or at worst 0.1, unless a doubt says otherwise, by our optimiser, in which a learned potential only chooses the next point. Each energy is then a single point with a search for lower electronic states, magnetic ones included. The values in HSE06-D3(BJ), optB88-vdW, rev-vdW-DF2 and ωB97M-V are such single points on r²SCAN+rVV10's structures, and not those methods' own minima or saddles.", "search": "The structures were proposed by the potential PET-MAD (PET-MAD-S 1.6, learned from r²SCAN without spin), with D3(BJ) added. For binding, the whole precursor was dropped on the layer from up to 28 starts, and the lowest were briefly annealed with the layer. A reaction's own start counts as bound too, unless the potential's way in to it has a hump that would hinder it. A lower start behind such a hump is noted, or listed as a reaction if it binds by over 1.8 eV. Each search's energies count from the lowest, in DFT, of a few forms of the layer alone, among them any lower one that it had itself made. These reactions were searched, unless a note says otherwise: the sort that is fastest on the clean face and up to two others, at the roomiest places that the layer leaves, and the likeliest of a few sorts of attack on the inhibitor. For each, the precursor was lowered into the layer from up to 28 starts, held with its bonds half made, and annealed. The lowest structures were climbed to saddles, or scanned along those bonds. Where the top was low, the precursor was also drawn back out by stages, to look for a higher point on its way in. DFT then converged the best path's top and its products, but didn't follow the path between them. A saddle has a negative curvature in DFT along the reacting bonds, and may have soft unstable motions besides. Where none was reached, the top is a structure that springs held, without the springs' energy, which can lie above or below the true saddle. Where the way in has a top too, the values are for the one whose free energy at 500 K is estimated to be higher, and each rate takes whichever is higher by its own method and temperature. A second learned potential also annealed some of the best structures, and its structure is used where DFT found that clearly lower. A lower pose or path, or another reaction altogether, may exist.", "warnings": "The optimiser's points go through the program's interface for dynamics, which can warn of a trajectory's energy whenever the search jumps to an unrelated structure. A real change of electronic state at a given structure shows against its single point, and is then listed as a doubt.", "states": "All of these are r²SCAN+rVV10's, unless a key names another method. An atom's number is its place in the cell, and a bonded neighbour is any atom within about 1.3 times the sum of the covalent radii, which at a saddle can be a mere contact. Energies count from the surface before the step, with any arriving gas far away. A slab's gap and edges are those of the whole thin slab at its k-points, surface states and underside included, so they aren't the material's own. The dipole is the whole cell's, and is positive where its positive end is on top. The room above a site is the mean distance to the inhibitors' nearest heavy atom from points 1.5, 3 and 4.5 Å above it, each counted up to 6 Å. Positions are those of the precursor and the atoms that hold it, with the vacuum along +z.", "rates": "Rates are by transition-state theory, from each named method's energies on r²SCAN+rVV10's structures, with a value for each temperature. The spread is the range of the methods' logarithms. rev-vdW-DF2 and optB88-vdW are close kin, so their agreement shows little. Gases are ideal, with their translation, rigid rotation, symmetry number and spin. Calculated vibrations are r²SCAN+rVV10's harmonic ones, of the whole molecule and of the surface's light atoms that it engages. A small imaginary one counts as real, and any under 50 cm⁻¹ is raised to that. Vibrations from the clean face are r²SCAN+rVV10's harmonic ones for the same sort of state without the inhibitor, so they leave out any entropy that crowding takes. Estimated vibrations come from a rule of ours, which turns a gas's rigid motions into soft vibrations and is fitted to calculated ones, so their prefactors are only typical ones. On 919 calculated states, most of them outside that fit, it misses the free energy's thermal part by 12% on average (about 13-fold in a rate at 280 °C), and by far more with bulky ligands, so it's shifted to match a like calculated state where there is one. Every site is taken to cover 0.2 nm², to match the calculated one, to ignore its neighbours and to trap each molecule that strikes it while it's empty. Desorption follows from that by detailed balance. “At once” marks a constant over kT/h, about 10¹³ s⁻¹, where this theory fails and no spread is given. A reaction's rate is how fast an unreacted site is converted for good, if that were its only reaction. A product can fall back until its by-product leaves, or until a further step uses it up, which is assumed to take a second. Only the time that a site spends unreacted is counted, so a rate can exceed that step's. The rate includes the wait for a molecule, so it can't exceed the collisions, and methods that all reach that limit may still differ on the barrier. Tunnelling, other conformers and a weakly bound molecule's free gliding are left out, so the spread isn't the whole error. These are single steps on an ideal face, and not rates of growth."}, "known_errors": ["This method's transition states missed our check against measurements: r²SCAN+rVV10 put 18 of 19, mostly of small molecules on silicon and metals, lower against the gas than experiments do, and was off by 0.38 eV on average (76% of their mean size, or 3.7 decades in a rate at 250 °C), and rev-vdW-DF2 by 0.30 eV (59%). A second check judged r²SCAN+rVV10's mean errors by pass marks that we fixed beforehand. Its measurements are mostly of small molecules, and its desorptions mostly of weakly bound ones, near 200 K. The 55 free-energy barriers to desorption from metals were 22% off, mostly too high, which passes, but is no better than guessing one value for all (rev-vdW-DF2 was 30% off, mostly too low, and misses). Without Au and Ag r²SCAN+rVV10's error is 32%, which would miss. The 31 on bare oxides and graphite were 18% off, which passes (rev-vdW-DF2 was 29% off, and misses). The 20 prefactors of desorption were 1.5 decades off, mostly too high, which only just passes, but is no better than guessing one value for all. The 16 free-energy barriers to a first reaction on metals were 26% off, mostly too low, which misses (rev-vdW-DF2 was 26% off, mostly too low, and misses). The 14 free-energy barriers to a layer's decomposition on metals were 51% off, mostly too high, which misses, and is no better than guessing one value for all (rev-vdW-DF2 was 50% off, and misses). The worst was four times too high, in a perfect layer that left its fragments no free site, and 3 more layers gave no value. The 10 chances that a precursor reacts at a collision were 4.2 decades off, too high in 8, which misses, and is no better than guessing one value for all (rev-vdW-DF2 was 4.0 decades off, too high in 8, and misses). About half of those references are our estimates from the dose that saturates a face, whereas the calculation is for its best site. The 12 chances that H₂ or CH₄ reacts at a collision with a metal were 1.6 decades off, too high in 12, which passes (rev-vdW-DF2 was 1.0 decades off, too high in 10, and passes). The 43 full layers' densities were 27% off, which misses. On metals the outcome was right for 42 of 43 molecules that react on heating, and 18 of 27 that leave whole, which misses. Another 5 of its slowest cases hadn't ended. No rate was checked for a precursor of Mo, Ru or Hf, on a native oxide, or for any precursor on a layer.", "The layer is one packing in a small periodic cell, on an ideal slab, and a missing molecule repeats in every cell. A real layer has a range of gaps, and boundaries and dirt, and can spread aside to make room. A co-reactant can also change it, as by hydrolysing a silane's remaining ligands. So these numbers don't say whether a real film grows. No barrier in a layer has been checked against a measurement.", "Forty cases on layers were searched again, from another seed and with twice the effort. In r²SCAN+rVV10, 76 bound states moved by 0.06 eV on average (5% of the binding), and three were lower by 0.2 to 0.9 eV. 126 reactions' tops moved by 0.15 eV (13% of their mean distance from the gas's level): 12 were lower by 0.2 to 1.3 eV, and 14 higher by 0.2 to 1.0. So the fastest rate at 250 °C moved over a hundredfold on 17 of 75 faces. Both searches share their potentials and their rules for sites, and can miss the same path.", "Outside the rates, energies are electronic ones, extrapolated to no smearing, with no zero-point, thermal or entropy terms and no spin–orbit coupling. They hold for this slab and coverage, and the slab's size wasn't varied for this case.", "These are calculated steps on ideal slabs, and no forecast of whether or where a film grows, even where the methods agree. A rule that we built on such steps called 22 of 50 published cases of selective deposition rightly (44%), where always saying “no selectivity” gets 25.", "The hydroxylated Si₃N₄ slab isn't in its lowest form. The values here count from the slab as it was prepared, unless they say otherwise."], "on_the_full_layer": {"the_layer_alone": {"room_above_the_roomiest_site_Å": 3.3, "gap_eV": {"r²SCAN+rVV10": 4.66, "HSE06-D3(BJ)": 5.07}, "band_edges_from_the_vacuum_eV": {"r²SCAN+rVV10": {"highest_filled": -5.11, "lowest_empty": -0.45}, "HSE06-D3(BJ)": {"highest_filled": -5.71, "lowest_empty": -0.64}}, "dipole_e_Å": 0.04}, "binding": {"value": {"quantity": "adsorption energy of the whole precursor, which is negative where it binds", "eV": {"r²SCAN+rVV10": -0.83, "HSE06-D3(BJ)": -0.88, "optB88-vdW": -0.87, "rev-vdW-DF2": -0.68, "ωB97M-V": -0.96}, "agreement": "The slab's 5 methods with dispersion agree on the sign, and span 0.28 eV, or 34% of r²SCAN+rVV10's value."}, "held_by": "bonding of its Hf to an inhibitor's N", "shortest_distances_Å": {"its Hf to an inhibitor's N": 2.48}, "height_of_its_Hf_above_the_undisturbed_layer's_highest_heavy_atom_Å": 2.1, "bader_charge_of_the_bound_molecule_e": -0.08}, "reactions": [{"sort": "exchange of its Cl with the face's O–H", "equation": "O–H* + HfCl₄ → O–HfCl₃* + HCl", "outcome": "DFT converged a saddle, which in the learned potential leads from the whole precursor to the products. On the way in between the inhibitors, the potential found no hump that lay above both its own top of the reaction and a level 1.1 eV under the gas.", "values": [{"quantity": "energy of the saddle, from the layer and the gas apart", "eV": {"r²SCAN+rVV10": 0.56, "HSE06-D3(BJ)": 0.5, "optB88-vdW": 0.58, "rev-vdW-DF2": 0.81, "ωB97M-V": 0.39}, "agreement": "The slab's 5 methods with dispersion agree on the sign, and span 0.42 eV, or 75% of r²SCAN+rVV10's value."}, {"quantity": "barrier, from the bound precursor to the saddle", "eV": {"r²SCAN+rVV10": 1.4, "HSE06-D3(BJ)": 1.38, "optB88-vdW": 1.45, "rev-vdW-DF2": 1.48, "ωB97M-V": 1.36}, "agreement": "The slab's 5 methods with dispersion span 0.12 eV, or 9% of r²SCAN+rVV10's value."}, {"quantity": "that top less the same reaction's on the clean face, each from its own reactants apart, in its own cell and at its own best site, which needn't be the same one", "eV": {"r²SCAN+rVV10": 0.47, "HSE06-D3(BJ)": 0.47, "optB88-vdW": 0.51, "rev-vdW-DF2": 0.51, "ωB97M-V": 0.41}, "agreement": "The slab's 5 methods with dispersion agree on the sign, and span 0.10 eV, or 21% of r²SCAN+rVV10's value."}, {"quantity": "reaction energy with all the products on the surface, from the layer and the gas apart", "eV": {"r²SCAN+rVV10": 0.49, "HSE06-D3(BJ)": 0.41, "optB88-vdW": 0.5, "rev-vdW-DF2": 0.73, "ωB97M-V": 0.28}, "agreement": "The slab's 5 methods with dispersion agree on the sign, and span 0.45 eV, or 92% of r²SCAN+rVV10's value."}, {"quantity": "reaction energy with its last product in the gas, from the layer and the gas apart", "eV": {"r²SCAN+rVV10": 0.58, "HSE06-D3(BJ)": 0.46, "optB88-vdW": 0.59, "rev-vdW-DF2": 0.76, "ωB97M-V": 0.4}, "agreement": "The slab's 5 methods with dispersion agree on the sign, and span 0.36 eV, or 62% of r²SCAN+rVV10's value."}], "states": [{"state": "the reaction's top", "energy_eV": 0.56, "lengths_Å": {"H136–Cl204": 1.34, "Hf202–O133": 2.07, "O133–H136": 1.65, "Hf202–Cl204": 2.63}, "height_of_its_Hf_above_the_undisturbed_layer's_highest_heavy_atom_Å": -0.8, "bonded_neighbours_Å": {"O133": "Si85 1.63, Hf202 2.07", "H136": "Cl204 1.34", "Hf202": "O133 2.07, Cl205 2.37, Cl203 2.39, Cl206 2.40, Cl204 2.63, N194 2.44", "Cl204": "H136 1.34, Hf202 2.63"}, "bader_charges_e": {"O133": -1.52, "H136": 0.43, "Hf202": 2.54, "Cl204": -0.41}, "gap_eV": {"r²SCAN+rVV10": 2.62, "HSE06-D3(BJ)": 3.68}, "dipole_e_Å": -0.5}, {"state": "the products on the surface", "energy_eV": 0.49, "lengths_Å": {"H136–Cl204": 1.31, "Hf202–O133": 2.0, "O133–H136": 2.26, "Hf202–Cl204": 2.63}, "height_of_its_Hf_above_the_undisturbed_layer's_highest_heavy_atom_Å": -0.8, "bonded_neighbours_Å": {"O133": "Si85 1.62, Hf202 2.00", "H136": "Cl204 1.31", "Hf202": "O133 2.00, Cl205 2.38, Cl206 2.41, Cl203 2.41, Cl204 2.63, N194 2.45", "Cl204": "H136 1.31, Hf202 2.63"}, "bader_charges_e": {"O133": -1.52, "H136": 0.37, "Hf202": 2.54, "Cl204": -0.34}, "gap_eV": {"r²SCAN+rVV10": 2.73, "HSE06-D3(BJ)": 3.79}, "dipole_e_Å": -0.58}, {"state": "the surface without what leaves", "energy_eV": 0.58, "lengths_Å": {"Hf202–O133": 1.95}, "height_of_its_Hf_above_the_undisturbed_layer's_highest_heavy_atom_Å": -1.0, "bonded_neighbours_Å": {"O133": "Si85 1.64, Hf202 1.95", "Hf202": "O133 1.95, Cl203 2.34, Cl205 2.36, Cl206 2.42, N194 2.41"}, "bader_charges_e": {"O133": -1.48, "Hf202": 2.51}, "gap_eV": {"r²SCAN+rVV10": 2.78, "HSE06-D3(BJ)": 3.83}, "dipole_e_Å": -0.32}], "positions_Å": {"the reaction's top": "Si85 1.54 2.23 13.04; O133 2.11 1.56 14.41; H136 1.45 0.15 14.94; N194 3.26 4.28 16.93; Hf202 2.29 2.10 16.40; Cl203 2.07 1.55 18.72; Cl204 1.26 -0.31 16.19; Cl205 0.12 3.06 16.31; Cl206 4.55 1.31 16.32"}}, {"sort": "an attack across the Si–O bond that anchors the inhibitor", "equation": "O–[C₄H₁₂NSi]* + HfCl₄ → O–HfCl₃* + [C₄H₁₂NSi]Cl", "outcome": "DFT converged a saddle, which in the learned potential leads from the whole precursor to the products. On the way in between the inhibitors, the potential found no hump that lay above both its own top of the reaction and a level 1.1 eV under the gas.", "values": [{"quantity": "energy of the saddle, from the layer and the gas apart", "eV": {"r²SCAN+rVV10": 1.56, "HSE06-D3(BJ)": 1.42, "optB88-vdW": 1.51, "rev-vdW-DF2": 1.72, "ωB97M-V": 1.31}, "agreement": "The slab's 5 methods with dispersion agree on the sign, and span 0.41 eV, or 26% of r²SCAN+rVV10's value."}, {"quantity": "barrier, from the bound precursor to the saddle", "eV": {"r²SCAN+rVV10": 2.39, "HSE06-D3(BJ)": 2.3, "optB88-vdW": 2.38, "rev-vdW-DF2": 2.4, "ωB97M-V": 2.27}, "agreement": "The slab's 5 methods with dispersion span 0.13 eV, or 5% of r²SCAN+rVV10's value."}, {"quantity": "reaction energy with all the products on the surface, from the layer and the gas apart", "eV": {"r²SCAN+rVV10": 0.05, "HSE06-D3(BJ)": -0.07, "optB88-vdW": 0.02, "rev-vdW-DF2": 0.23, "ωB97M-V": -0.13}, "agreement": "The slab's 5 methods with dispersion disagree on the sign, and span 0.36 eV, about a value near zero."}, {"quantity": "reaction energy with its last product in the gas, from the layer and the gas apart", "eV": {"r²SCAN+rVV10": 0.33, "HSE06-D3(BJ)": 0.17, "optB88-vdW": 0.36, "rev-vdW-DF2": 0.27, "ωB97M-V": 0.38}, "agreement": "The slab's 5 methods with dispersion agree on the sign, and span 0.21 eV, or 64% of r²SCAN+rVV10's value."}], "states": [{"state": "the reaction's top", "energy_eV": 1.56, "lengths_Å": {"Si166–Cl203": 2.26, "Hf202–O140": 2.18, "Si166–O140": 2.18, "Hf202–Cl203": 2.71}, "height_of_its_Hf_above_the_undisturbed_layer's_highest_heavy_atom_Å": -0.6, "bonded_neighbours_Å": {"O140": "Si89 1.70, Si166 2.18, Hf202 2.18", "Si166": "N176 1.81, C167 1.85, C171 1.87, O140 2.18, Cl203 2.26", "Hf202": "O140 2.18, N176 2.33, Cl206 2.33, Cl205 2.37, Cl204 2.38, Cl203 2.71", "Cl203": "Si166 2.26, Hf202 2.71"}, "bader_charges_e": {"O140": -1.56, "Si166": 2.96, "Hf202": 2.51, "Cl203": -0.73}, "gap_eV": {"r²SCAN+rVV10": 3.17, "HSE06-D3(BJ)": 4.23}, "dipole_e_Å": -0.36}, {"state": "the products on the surface", "energy_eV": 0.05, "lengths_Å": {"Si166–Cl203": 2.11, "Hf202–O140": 2.0, "Si166–O140": 4.14, "Hf202–Cl203": 2.81}, "height_of_its_Hf_above_the_undisturbed_layer's_highest_heavy_atom_Å": -0.7, "bonded_neighbours_Å": {"O140": "Si89 1.65, Hf202 2.00", "Si166": "N176 1.79, C167 1.84, C171 1.84, Cl203 2.11", "Hf202": "O140 2.00, Cl206 2.32, Cl205 2.37, Cl204 2.46, Cl203 2.81, N176 2.43", "Cl203": "Si166 2.11, Hf202 2.81"}, "bader_charges_e": {"O140": -1.5, "Si166": 2.99, "Hf202": 2.52, "Cl203": -0.76}, "gap_eV": {"r²SCAN+rVV10": 3.19, "HSE06-D3(BJ)": 4.25}, "dipole_e_Å": -0.1}, {"state": "the surface without what leaves", "energy_eV": 0.33, "lengths_Å": {"Hf202–O140": 1.89}, "height_of_its_Hf_above_the_undisturbed_layer's_highest_heavy_atom_Å": -0.9, "bonded_neighbours_Å": {"O140": "Si89 1.65, Hf202 1.89", "Hf202": "O140 1.89, Cl204 2.31, Cl205 2.32, Cl206 2.32"}, "bader_charges_e": {"O140": -1.45, "Hf202": 2.47}, "gap_eV": {"r²SCAN+rVV10": 3.07, "HSE06-D3(BJ)": 4.09}, "dipole_e_Å": -0.34}]}], "not_searched": ["The clean face's reaction N–H* + HfCl₄ → N–HfCl₃* + HCl wasn't searched here."], "rates": {"celsius": [150, 250, 350], "gas_pressure_Pa": 10, "log10_collisions_with_a_site_per_second": [4.2, 4.1, 4.1], "the_whole_molecule": {"vibrations": "estimated", "entropy_of_adsorption_J_per_mol_K_at_250_C_and_1_bar": -196, "desorption": {"log10_prefactor_per_second_at_250_C": 18.1, "arrhenius_activation_energy_eV_at_250_C": {"r²SCAN+rVV10": 0.82, "rev-vdW-DF2": 0.66, "optB88-vdW": 0.85, "HSE06-D3(BJ)": 0.87, "ωB97M-V": 0.95}, "log10_rate_constant_per_second": {"r²SCAN+rVV10": [8.3, 10.2, 11.5], "rev-vdW-DF2": [10.2, 11.7, 12.7], "optB88-vdW": [7.9, 9.9, 11.2], "HSE06-D3(BJ)": [7.8, 9.8, 11.1], "ωB97M-V": [6.8, 8.9, 10.4], "spread": [3.4, 2.8, 2.3]}}, "log10_share_of_sites_taken_if_it_did_not_react": {"r²SCAN+rVV10": [-4.2, -6.1, -7.4], "rev-vdW-DF2": [-6.0, -7.6, -8.6], "optB88-vdW": [-3.8, -5.8, -7.1], "HSE06-D3(BJ)": [-3.6, -5.7, -7.0], "ωB97M-V": [-2.6, -4.8, -6.3], "spread": [3.4, 2.8, 2.3]}}, "reactions": [{"equation": "O–H* + HfCl₄ → O–HfCl₃* + HCl", "vibrations": "calculated and from the clean face and estimated", "over_its_transition_state_from_the_bound_molecule": {"log10_prefactor_per_second_at_250_C": 13.1, "arrhenius_activation_energy_eV_at_250_C": {"r²SCAN+rVV10": 1.39, "rev-vdW-DF2": 1.48, "optB88-vdW": 1.44, "HSE06-D3(BJ)": 1.37, "ωB97M-V": 1.35}, "log10_rate_constant_per_second": {"r²SCAN+rVV10": [-3.4, -0.3, 1.9], "rev-vdW-DF2": [-4.5, -1.1, 1.2], "optB88-vdW": [-4.0, -0.8, 1.5], "HSE06-D3(BJ)": [-3.2, -0.1, 2.0], "ωB97M-V": [-3.0, 0.1, 2.2], "spread": [1.5, 1.2, 1.0]}}, "log10_reverse_rate_constant_per_second": {"r²SCAN+rVV10": [10.3, 10.4, 10.5], "rev-vdW-DF2": [10.3, 10.4, 10.5], "optB88-vdW": [10.2, 10.4, 10.5], "HSE06-D3(BJ)": [10.1, 10.3, 10.4], "ωB97M-V": [9.9, 10.1, 10.2], "spread": [0.4, 0.3, 0.3]}, "desorption_of_its_by_product": "at once", "log10_chance_that_a_colliding_molecule_reacts_before_it_leaves": {"r²SCAN+rVV10": [-11.7, -10.5, -9.6], "rev-vdW-DF2": [-14.6, -12.8, -11.5], "optB88-vdW": [-12.0, -10.7, -9.7], "HSE06-D3(BJ)": [-11.0, -9.8, -9.0], "ωB97M-V": [-9.7, -8.8, -8.2], "spread": [4.9, 4.0, 3.3]}, "log10_rate_per_site_per_second_if_it_were_the_only_reaction": {"r²SCAN+rVV10": [-7.6, -6.4, -5.5], "rev-vdW-DF2": [-10.5, -8.7, -7.5], "optB88-vdW": [-7.8, -6.5, -5.7], "HSE06-D3(BJ)": [-6.8, -5.7, -5.0], "ωB97M-V": [-5.6, -4.7, -4.1], "spread": [4.9, 4.0, 3.4]}}, {"equation": "O–[C₄H₁₂NSi]* + HfCl₄ → O–HfCl₃* + [C₄H₁₂NSi]Cl, where the inhibitor's group is in square brackets", "vibrations": "estimated", "over_its_transition_state_from_the_bound_molecule": {"log10_prefactor_per_second_at_250_C": 13.1, "log10_rate_constant_per_second": {"r²SCAN+rVV10": [-15.9, -10.4, -6.6], "rev-vdW-DF2": [-16.0, -10.4, -6.6], "optB88-vdW": [-15.8, -10.2, -6.5], "HSE06-D3(BJ)": [-14.8, -9.5, -5.8], "ωB97M-V": [-14.5, -9.2, -5.6], "spread": [1.5, 1.2, 1.0]}}, "log10_rate_per_site_per_second_if_it_were_the_only_reaction": {"r²SCAN+rVV10": [-20.0, -16.4, -14.0], "rev-vdW-DF2": [-22.0, -18.0, -15.3], "optB88-vdW": [-19.5, -16.0, -13.6], "HSE06-D3(BJ)": [-18.4, -15.1, -12.8], "ωB97M-V": [-17.1, -14.0, -11.9], "spread": [4.9, 4.0, 3.4]}}]}}, "on_the_layer_with_one_molecule_missing": {"the_layer_alone": {"room_above_the_roomiest_site_Å": 5.4, "gap_eV": {"r²SCAN+rVV10": 4.61, "HSE06-D3(BJ)": 5.07}, "band_edges_from_the_vacuum_eV": {"r²SCAN+rVV10": {"highest_filled": -5.2, "lowest_empty": -0.59}, "HSE06-D3(BJ)": {"highest_filled": -5.81, "lowest_empty": -0.74}}, "dipole_e_Å": -0.04}, "binding": {"doubts": ["Some of these results are doubtful; see the notes after them."], "value": {"quantity": "adsorption energy of the whole precursor, which is negative where it binds", "eV": {"r²SCAN+rVV10": -1.76, "HSE06-D3(BJ)": -1.93, "optB88-vdW": -1.86, "rev-vdW-DF2": -1.55, "ωB97M-V": -1.89}, "agreement": "The slab's 5 methods with dispersion agree on the sign, and span 0.38 eV, or 22% of r²SCAN+rVV10's value."}, "held_by": "bonding of its Hf to the face's O and hydrogen bonding of its Cl to the face's H", "shortest_distances_Å": {"its Cl to the face's H": 2.34, "its Hf to the face's O": 1.98}, "height_of_its_Hf_above_the_undisturbed_layer's_highest_heavy_atom_Å": -0.8, "bader_charge_of_the_bound_molecule_e": -0.16, "changes_among_the_surface's_own_bonds": "N97–H142 formed, and O141–H142 parted", "notes_on_the_results": {"doubts": ["A proton of the surface has already moved in the bound state, from which no path was searched, so a barrier from it is an upper limit, and a rate that waits on it a lower one.", "The search took the layer to a lower form. Relaxed alone in r²SCAN+rVV10, it lies 0.09 eV lower for the bound precursor, and that energy counts from it. No barrier to the layer's change was calculated."]}}, "reactions": [{"sort": "exchange of its Cl with the face's O–H", "equation": "O–H* + HfCl₄ → O–HfCl₃* + HCl"}, {"sort": "an attack across the Si–O bond that anchors the inhibitor", "equation": "O–[C₄H₁₂NSi]* + HfCl₄ → O–HfCl₃* + [C₄H₁₂NSi]Cl", "outcome": "DFT converged a saddle, which in the learned potential leads from the whole precursor to the products. On the way in between the inhibitors, the potential found no hump that lay above both its own top of the reaction and a level 1.1 eV under the gas.", "values": [{"quantity": "energy of the saddle, from the layer and the gas apart", "eV": {"r²SCAN+rVV10": 1.99, "HSE06-D3(BJ)": 1.89, "optB88-vdW": 1.9, "rev-vdW-DF2": 2.12, "ωB97M-V": 1.72}, "agreement": "The slab's 5 methods with dispersion agree on the sign, and span 0.40 eV, or 20% of r²SCAN+rVV10's value."}, {"quantity": "barrier, from the bound precursor to the saddle", "eV": {"r²SCAN+rVV10": 3.75, "HSE06-D3(BJ)": 3.83, "optB88-vdW": 3.76, "rev-vdW-DF2": 3.66, "ωB97M-V": 3.61}, "agreement": "The slab's 5 methods with dispersion span 0.22 eV, or 6% of r²SCAN+rVV10's value."}, {"quantity": "reaction energy with all the products on the surface, from the layer and the gas apart", "eV": {"r²SCAN+rVV10": -0.33, "HSE06-D3(BJ)": -0.5, "optB88-vdW": -0.42, "rev-vdW-DF2": -0.19, "ωB97M-V": -0.45}, "agreement": "The slab's 5 methods with dispersion agree on the sign, and span 0.31 eV, or 94% of r²SCAN+rVV10's value."}, {"quantity": "reaction energy with its last product in the gas, from the layer and the gas apart", "eV": {"r²SCAN+rVV10": 0.51, "HSE06-D3(BJ)": 0.38, "optB88-vdW": 0.55, "rev-vdW-DF2": 0.51, "ωB97M-V": 0.49}, "agreement": "The slab's 5 methods with dispersion agree on the sign, and span 0.17 eV, or 33% of r²SCAN+rVV10's value."}], "states": [{"state": "the reaction's top", "energy_eV": 1.99, "lengths_Å": {"Si167–Cl186": 2.8, "Hf185–O139": 2.26, "Si167–O139": 2.49, "Hf185–Cl186": 2.42}, "height_of_its_Hf_above_the_undisturbed_layer's_highest_heavy_atom_Å": -1.9, "bonded_neighbours_Å": {"O139": "Si88 1.65, Hf185 2.26", "Si167": "N177 1.69, C168 1.84, C172 1.85", "Hf185": "O139 2.26, O134 2.40, N104 2.29, Cl188 2.38, Cl186 2.42, Cl187 2.49, Cl189 2.65", "Cl186": "Hf185 2.42"}, "bader_charges_e": {"O139": -1.54, "Si167": 2.85, "Hf185": 2.55, "Cl186": -0.64}, "gap_eV": {"r²SCAN+rVV10": 3.19, "HSE06-D3(BJ)": 4.21}, "dipole_e_Å": -0.57}, {"state": "the products on the surface", "energy_eV": -0.33, "lengths_Å": {"Si167–Cl186": 2.19, "Hf185–O139": 1.89, "Si167–O139": 5.1, "Hf185–Cl186": 2.75}, "height_of_its_Hf_above_the_undisturbed_layer's_highest_heavy_atom_Å": -0.9, "bonded_neighbours_Å": {"O139": "Si88 1.64, Hf185 1.89", "Si167": "N177 1.69, C168 1.84, C172 1.85, Cl186 2.19", "Hf185": "O139 1.89, Cl188 2.35, Cl187 2.35, Cl189 2.36, Cl186 2.75", "Cl186": "Si167 2.19, Hf185 2.75"}, "bader_charges_e": {"O139": -1.45, "Si167": 2.99, "Hf185": 2.5, "Cl186": -0.78}, "gap_eV": {"r²SCAN+rVV10": 3.06, "HSE06-D3(BJ)": 4.1}, "dipole_e_Å": -0.03}, {"state": "the surface without what leaves", "energy_eV": 0.51, "lengths_Å": {"Hf185–O139": 1.87}, "height_of_its_Hf_above_the_undisturbed_layer's_highest_heavy_atom_Å": -0.9, "bonded_neighbours_Å": {"O139": "Si88 1.65, Hf185 1.87", "Hf185": "O139 1.87, Cl187 2.32, Cl188 2.32, Cl189 2.33"}, "bader_charges_e": {"O139": -1.44, "Hf185": 2.47}, "gap_eV": {"r²SCAN+rVV10": 3.14, "HSE06-D3(BJ)": 4.16}, "dipole_e_Å": -0.46}]}], "not_searched": ["The clean face's reaction N–H* + HfCl₄ → N–HfCl₃* + HCl wasn't searched here."], "rates": {"celsius": [150, 250, 350], "gas_pressure_Pa": 10, "log10_collisions_with_a_site_per_second": [4.2, 4.1, 4.1], "the_whole_molecule": {"vibrations": "estimated", "entropy_of_adsorption_J_per_mol_K_at_250_C_and_1_bar": -194, "desorption": {"log10_prefactor_per_second_at_250_C": 18.0, "arrhenius_activation_energy_eV_at_250_C": {"r²SCAN+rVV10": 1.74, "rev-vdW-DF2": 1.53, "optB88-vdW": 1.84, "HSE06-D3(BJ)": 1.91, "ωB97M-V": 1.87}, "log10_rate_constant_per_second": {"r²SCAN+rVV10": [-2.7, 1.3, 3.9], "rev-vdW-DF2": [-0.1, 3.4, 5.7], "optB88-vdW": [-3.9, 0.3, 3.1], "HSE06-D3(BJ)": [-4.8, -0.4, 2.6], "ωB97M-V": [-4.2, 0.1, 2.9], "spread": [4.7, 3.8, 3.1]}}, "log10_share_of_sites_taken_if_it_did_not_react": {"r²SCAN+rVV10": [0.0, 0.0, -0.2], "rev-vdW-DF2": [0.0, -0.1, -1.6], "optB88-vdW": [0.0, 0.0, 0.0], "HSE06-D3(BJ)": [0.0, 0.0, 0.0], "ωB97M-V": [0.0, 0.0, 0.0], "spread": [0.0, 0.1, 1.6]}}, "reactions": [{"equation": "O–H* + HfCl₄ → O–HfCl₃* + HCl"}, {"equation": "O–[C₄H₁₂NSi]* + HfCl₄ → O–HfCl₃* + [C₄H₁₂NSi]Cl, where the inhibitor's group is in square brackets", "vibrations": "estimated", "over_its_transition_state_from_the_bound_molecule": {"log10_prefactor_per_second_at_250_C": 13.1, "log10_rate_constant_per_second": {"r²SCAN+rVV10": [-32.1, -23.5, -17.6], "rev-vdW-DF2": [-31.1, -22.6, -16.9], "optB88-vdW": [-32.2, -23.6, -17.7], "HSE06-D3(BJ)": [-33.0, -24.2, -18.2], "ωB97M-V": [-30.4, -22.1, -16.4], "spread": [2.6, 2.1, 1.8]}}, "log10_rate_per_site_per_second_if_it_were_the_only_reaction": {"r²SCAN+rVV10": [-32.1, -23.5, -17.8], "rev-vdW-DF2": [-31.1, -22.7, -18.5], "optB88-vdW": [-32.2, -23.6, -17.7], "HSE06-D3(BJ)": [-33.0, -24.2, -18.2], "ωB97M-V": [-30.4, -22.1, -16.4], "spread": [2.6, 2.1, 2.1]}}]}}, "notes_on_the_results": {"doubts": ["The crystal's own narrow channels run straight through the slab, to its held back. Its lowest empty level lies at its back."]}, "run_times": ["annealing of the layer with the learned potential PET-MAD and D3(BJ), 2 runs (184 to 201 atoms): 435 to 464 s each on 16 vCPUs (AMD EPYC).", "search for the precursor's poses on the layer with the learned potential PET-MAD and D3(BJ), 2 runs (189 to 206 atoms): 934 to 1,160 s each on 16 vCPUs (AMD EPYC).", "search for the precursor's reaction in the layer with the learned potential PET-MAD and D3(BJ), 4 runs (189 to 206 atoms): 2,398 to 3,554 s each on 16 vCPUs (AMD EPYC).", "r²SCAN+rVV10 relaxation of a molecule in the DFT code, with the learned potential PET-MAD choosing the steps, 4 runs (2 to 19 atoms): 15 to 121 s each on 8 vCPUs (AMD EPYC, Intel Xeon).", "r²SCAN+rVV10 single point of a molecule in the DFT code, with a search for lower electronic states, 4 runs (2 to 19 atoms): 16 to 139 s each on 8 vCPUs (AMD EPYC, Intel Xeon).", "r²SCAN+rVV10 relaxation, with the learned potential PET-MAD choosing the steps, 24 runs (170 to 206 atoms): 25 to 595 s each on 16 vCPUs (AMD EPYC, Intel Xeon).", "anneals by molecular dynamics, and relaxations with a learned potential, and not DFT, 6 runs (189 to 206 atoms): 145 to 196 s each on one shared H100.", "r²SCAN+rVV10 single point, with a search for lower electronic states, 19 runs (170 to 206 atoms): 56 to 459 s each on 16 vCPUs (AMD EPYC, Intel Xeon).", "r²SCAN+rVV10 search for a saddle in the DFT code, with the learned potential PET-MAD choosing the steps, 4 runs (189 to 206 atoms): 85 to 659 s each on 16 vCPUs (AMD EPYC, Intel Xeon).", "rev-vdW-DF2 single point, with a search for lower electronic states, 6 runs (184 to 201 atoms): 43 to 133 s each on 16 vCPUs (AMD EPYC, Intel Xeon).", "optB88-vdW single point, with a search for lower electronic states, 6 runs (184 to 201 atoms): 59 to 163 s each on 16 vCPUs (AMD EPYC, Intel Xeon).", "HSE06-D3(BJ) single point, with a search for lower electronic states, 5 runs (184 to 201 atoms): 212 to 1,415 s each on 16 vCPUs (AMD EPYC, Intel Xeon).", "ωB97M-V single point, with a search for lower electronic states, 4 runs (184 to 201 atoms): 544 to 2,082 s each on 16 vCPUs (AMD EPYC, Intel Xeon).", "rev-vdW-DF2 single point of a molecule in the DFT code, with a search for lower electronic states, 4 runs (2 to 19 atoms): 15 to 177 s each on 8 vCPUs (AMD EPYC, Intel Xeon).", "optB88-vdW single point of a molecule in the DFT code, with a search for lower electronic states, 4 runs (2 to 19 atoms): 11 to 184 s each on 8 vCPUs (AMD EPYC, Intel Xeon).", "HSE06-D3(BJ) single point of a molecule in the DFT code, with a search for lower electronic states, 3 runs (2 to 19 atoms): 14 to 175 s each on 8 vCPUs (AMD EPYC, Intel Xeon).", "ωB97M-V single point of a molecule in the DFT code, with a search for lower electronic states, 3 runs (2 to 19 atoms): 35 to 371 s each on 8 vCPUs (AMD EPYC, Intel Xeon).", "rev-vdW-DF2 single points on 7 structures in the DFT code, with a search for lower electronic states (206 atoms): 460 s on 16 vCPUs (AMD EPYC).", "optB88-vdW single points on 7 structures in the DFT code, with a search for lower electronic states (206 atoms): 598 s on 16 vCPUs (AMD EPYC).", "HSE06-D3(BJ) single points on 7 structures in the DFT code, with a search for lower electronic states (206 atoms): 5,813 s on 16 vCPUs (Intel Xeon).", "a run of the DFT code that needed more memory (206 atoms): 831 s on 16 vCPUs (AMD EPYC).", "ωB97M-V single points on 7 structures in the DFT code, with a search for lower electronic states (206 atoms): 6,573 s on 32 vCPUs (Intel Xeon).", "r²SCAN+rVV10 force constants by finite differences in the DFT code, 2 runs (201 to 206 atoms): 598 to 1,277 s each on 16 vCPUs (Intel Xeon).", "r²SCAN+rVV10 force constants by finite differences in the DFT code (5 atoms): 127 s on 8 vCPUs (AMD EPYC).", "r²SCAN+rVV10 held relaxation, with the learned potential PET-MAD choosing the steps, 2 runs (189 atoms): 173 to 477 s each on 16 vCPUs (Intel Xeon).", "HSE06-D3(BJ) single point, with a search for lower electronic states (184 atoms): 17 s on one H100.", "ωB97M-V single point, with a search for lower electronic states, 2 runs (184 atoms): 36 to 40 s each on one H100.", "HSE06-D3(BJ) single point of a molecule in the DFT code, with a search for lower electronic states (19 atoms): 14 s on one H100.", "ωB97M-V single point of a molecule in the DFT code, with a search for lower electronic states (19 atoms): 19 s on one H100.", "rev-vdW-DF2 single points on 6 structures in the DFT code, with a search for lower electronic states (189 atoms): 1,172 s on 16 vCPUs (Intel Xeon).", "optB88-vdW single points on 6 structures in the DFT code, with a search for lower electronic states (189 atoms): 582 s on 16 vCPUs (Intel Xeon).", "HSE06-D3(BJ) single points on 6 structures in the DFT code, with a search for lower electronic states (189 atoms): 1,348 s on 16 vCPUs (AMD EPYC).", "ωB97M-V single points on 6 structures in the DFT code, with a search for lower electronic states (189 atoms): 287 s on one H100."]}